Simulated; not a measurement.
{"reaction": "Sc(MeCp)3 → Sc(MeCp)2 + MeCp", "what": "Loss of MeCp from tris(methylcyclopentadienyl)scandium as a radical, in the gas", "ligands": {"MeCp": "methylcyclopentadienyl"}, "about": "Each species is calculated as one uncharged molecule in vacuum, in its lowest form found, whatever its form in a real solid, liquid or vapour. Molecules are chosen to fill series, and some have never been made.", "series": ["Loss of MeCp from M(MeCp)3 as a radical, in the gas", "Loss of X from ScX3 as a radical, in the gas"], "method": {"program": "The DFT code, in Gaussian basis sets, with all electrons and scalar relativity (X2C).", "structures": "Shapes, conformers and spins were searched with the learned potential OrbMol-v2. The lowest few of each spin were then relaxed in PBE0-D3(BJ), which also gave the harmonic vibrations. That used x2c-TZVPPall on C and H, and the energies' basis on other atoms.", "energies": "Single points on those structures, each with a search for lower electronic states, in x2c-TZVPPall (quadruple zeta from K on) with added diffuse functions, and with no counterpoise correction. Open shells are unrestricted, and so is a singlet where that lowers it. Each species has the spin that is lowest in ωB97M-V, which is the main method. ωB97M(2) is a double hybrid. Its second-order term can fail badly for a partly filled d shell, above all in the first row.", "CCSD(T)": "On restricted Hartree–Fock orbitals, in x2c-TZVPPall, plus MP2's change on going to x2c-QZVPPall with added diffuse functions. Hf to Hg instead have cc-pwCVTZ-PP and cc-pwCVQZ-PP, with core potentials. The valence is correlated, with any shells just under it, and the rest is frozen. It isn't extrapolated to a complete basis.", "thermal_terms": "An ideal gas at 1 bar, of rigid rotors with PBE0-D3(BJ)'s unscaled harmonic vibrations. The entropy of modes under about 100 cm⁻¹ is damped by Grimme's formula. Only one conformer counts, so entropies and free energies of floppy molecules are rough. All the methods share these terms, and the spin–orbit shift.", "charges_and_bond_orders": "Intrinsic charges and spin populations come from the DFT code's own form of intrinsic atomic orbitals, and bond orders are Wiberg–Mayer indices in similar orbitals.", "spin_orbit_coupling": "Only degenerate radicals' first-order lowering is counted, from their PBE0 orbitals, or for a free atom from the DFT code's built-in PBE atom."}, "check_against_measurements": "This reaction counts as unchecked, as the check had too few cases like it. On 30 measured transition metals' bond enthalpies (nearly all to F, Cl or methyl, and none of them to Zr or Hf), ωB97M-V is off by a mean of 18 kJ/mol (4.8%), and passes the marks that were set beforehand.", "check_of_the_search": "Of 139 random reactions that were searched again, with 2.5 times the effort and other random starts, 0 of 263 species and 2 of 32 saddles came out over 4 kJ/mol lower. The largest fall in a barrier was 41 kJ/mol (13%). The reaction enthalpies moved by a mean of 0.1 kJ/mol (0.04%). That leaves out 1 whose repeat hadn't ended.", "products_less_reactants": {"enthalpy_at_298_K_kJ_per_mol": {"ωB97M-V": 291.5, "PBE0-D3(BJ)": 281.4, "r²SCAN-D4": 280.4, "ωB97M(2)": 314.3, "CCSD(T)": 313.6}, "agreement": "The 5 values agree on its sign. They span 34 kJ/mol, or 12% of ωB97M-V's.", "its_parts_kJ_per_mol": {"ωB97M-V electronic energy": 308.6, "spin–orbit shift": 0.0, "PBE0-D3(BJ) zero-point energy": -18.9, "heating to 298 K": 1.8}, "PBE0-D3(BJ)_entropy_at_298_K_J_per_mol_K": 220, "ωB97M-V_Gibbs_energy_at_1_bar_kJ_per_mol": {"298 K": 226, "500 K": 181, "700 K": 136}, "D3(BJ)_dispersion's_part_of_PBE0's_value_kJ_per_mol": 38.5}, "the_broken_bond_in_PBE0-D3(BJ)": {"ligand": "MeCp", "binds": "by 5 of its 5 possible donor atoms", "distances_Å": {"Sc–C": [2.497, 2.503, 2.565, 2.592, 2.65]}, "sum_of_those_bonds'_orders": 0.96, "ligand's_intrinsic_charge_e": -0.44, "ligand's_Bader_charge_e": -0.61, "electronic_energy_to_part_the_unrelaxed_fragments_kJ_per_mol": 392, "their_relaxation_afterwards_kJ_per_mol": {"the rest": -76, "the ligand": -17}}, "ceilings_on_the_rate": {"method": "A rough ceiling, as no path was searched: the equilibrium constant, times the rate at which the two products would rejoin if every collision of hard spheres 5 Å across did so, and at most kT/h. A barrier to rejoining, a change of spin or the need to line up makes the real rate lower, perhaps by powers of ten. It's the forward rate alone, in the high-pressure limit, so a small molecule at a reactor's pressure can be far slower, and a surface far faster. The rates aren't checked against measurements, and an error of 10 kJ/mol changes one 8-fold at 300 °C. The methods share their entropies, whose error can be tenfold too, and isn't in the spread.", "200 °C": {"log10_of_the_rate_per_s": {"ωB97M-V": -10.9, "PBE0-D3(BJ)": -9.8, "r²SCAN-D4": -9.7, "ωB97M(2)": -13.4, "CCSD(T)": -13.4}, "spread_across_methods_in_powers_of_ten": 3.7, "in_ωB97M-V": {"set_by": "the products' parting", "ΔH_kJ_per_mol": 291, "log10_of_the_prefactor_of_exp(−ΔH/RT)_per_s": 21.2}}, "300 °C": {"log10_of_the_rate_per_s": {"ωB97M-V": -5.3, "PBE0-D3(BJ)": -4.4, "r²SCAN-D4": -4.3, "ωB97M(2)": -7.4, "CCSD(T)": -7.3}, "spread_across_methods_in_powers_of_ten": 3.1, "in_ωB97M-V": {"set_by": "the products' parting", "ΔH_kJ_per_mol": 290, "log10_of_the_prefactor_of_exp(−ΔH/RT)_per_s": 21.1}}, "400 °C": {"log10_of_the_rate_per_s": {"ωB97M-V": -1.4, "PBE0-D3(BJ)": -0.6, "r²SCAN-D4": -0.5, "ωB97M(2)": -3.2, "CCSD(T)": -3.1}, "spread_across_methods_in_powers_of_ten": 2.6, "in_ωB97M-V": {"set_by": "the products' parting", "ΔH_kJ_per_mol": 289, "log10_of_the_prefactor_of_exp(−ΔH/RT)_per_s": 21.0}}}, "species": [{"species": "Sc(MeCp)3", "name": "tris(methylcyclopentadienyl)scandium", "formula": "C18H21Sc", "spin": "singlet", "starts_relaxed": {"by the learned potential": 40, "by DFT, until clearly higher": 2}, "in_PBE0-D3(BJ)": {"bonds_to_the_centre": [{"ligand": "MeCp", "count": 3, "binds": "by 5 of its 5 possible donor atoms", "distances_Å": {"Sc–C": [2.497, 2.502, 2.564, 2.592, 2.649]}, "sum_of_those_bonds'_orders": 0.96, "ligand's_intrinsic_charge_e": -0.44}], "angles_degrees": {"MeCp–Sc–MeCp": [120]}, "centre's_charge_e": {"intrinsic": 1.32, "Bader": 1.82}, "dipole_moment_D": 0.82, "highest_filled_level_eV": -5.19, "orbital_gap_eV": 3.87, "zero_point_energy_kJ_per_mol": 881.1, "entropy_at_298_K_J_per_mol_K": 575, "strongest_harmonic_infrared_bands_[cm⁻¹,km/mol]": [[330, 114], [798, 282], [806, 75], [873, 117], [3040, 99]], "atoms_Å": "Sc 0.000 0.000 0.000; C -0.693 0.794 -2.270; C -1.369 1.691 -1.409; C -2.849 1.819 -1.268; C -0.390 2.495 -0.802; C 0.877 2.070 -1.234; C 0.689 1.030 -2.168; H -1.174 0.077 -2.916; H -3.261 2.472 -2.042; H -3.128 2.246 -0.303; H -3.349 0.852 -1.364; H -0.580 3.268 -0.074; H 1.827 2.488 -0.931; H 1.468 0.517 -2.708; C -1.023 1.344 1.846; C -1.316 0.014 2.232; C -2.680 -0.583 2.346; C -0.097 -0.592 2.580; C 0.943 0.326 2.363; C 0.366 1.539 1.933; H -1.758 2.082 1.568; H -3.355 -0.194 1.580; H -2.655 -1.670 2.252; H -3.127 -0.352 3.316; H 0.022 -1.615 2.900; H 1.995 0.147 2.529; H 0.899 2.451 1.717; C -0.326 -2.463 0.302; C -0.763 -2.254 -1.028; C -2.153 -2.460 -1.534; C 0.372 -1.922 -1.787; C 1.487 -1.870 -0.935; C 1.059 -2.233 0.360; H -0.958 -2.780 1.117; H -2.347 -1.871 -2.432; H -2.324 -3.509 -1.792; H -2.899 -2.187 -0.785; H 0.371 -1.683 -2.838; H 2.499 -1.629 -1.225; H 1.688 -2.322 1.231"}}, {"species": "Sc(MeCp)2", "name": "bis(methylcyclopentadienyl)scandium", "formula": "C12H14Sc", "spin": "doublet", "⟨S²⟩_in_ωB97M-V": 0.751, "starts_relaxed": {"by the learned potential": 32, "by DFT, until clearly higher": 4}, "in_PBE0-D3(BJ)": {"bonds_to_the_centre": [{"ligand": "MeCp", "count": 1, "binds": "by 5 of its 5 possible donor atoms", "distances_Å": {"Sc–C": [2.391, 2.413, 2.422, 2.459, 2.481]}, "sum_of_those_bonds'_orders": 1.06, "ligand's_intrinsic_charge_e": -0.57}, {"ligand": "MeCp", "count": 1, "binds": "by 5 of its 5 possible donor atoms", "distances_Å": {"Sc–C": [2.397, 2.398, 2.441, 2.443, 2.488]}, "sum_of_those_bonds'_orders": 1.06, "ligand's_intrinsic_charge_e": -0.57}], "angles_degrees": {"MeCp–Sc–MeCp": [164]}, "centre's_charge_e": {"intrinsic": 1.13, "Bader": 1.52}, "centre's_intrinsic_spin_population": 0.85, "dipole_moment_D": 0.46, "highest_filled_level_eV": -3.49, "orbital_gap_eV": 2.59, "zero_point_energy_kJ_per_mol": 581.1, "entropy_at_298_K_J_per_mol_K": 475, "strongest_harmonic_infrared_bands_[cm⁻¹,km/mol]": [[739, 97], [839, 52], [1057, 37], [3042, 70], [3125, 32]], "atoms_Å": "Sc 0.000 0.000 0.000; C -0.236 -2.307 0.818; C -0.387 -2.381 -0.582; C 0.486 -3.141 -1.526; C -1.535 -1.630 -0.924; C -2.103 -1.105 0.270; C -1.288 -1.527 1.353; H 0.559 -2.772 1.385; H 0.582 -2.633 -2.487; H 0.074 -4.134 -1.723; H 1.489 -3.279 -1.117; H -1.933 -1.515 -1.922; H -3.019 -0.538 0.343; H -1.460 -1.325 2.400; C 2.335 0.673 0.232; C 2.080 0.725 -1.157; C 2.758 -0.085 -2.212; C 1.089 1.708 -1.366; C 0.740 2.277 -0.113; C 1.518 1.632 0.884; H 3.048 0.016 0.710; H 3.663 0.417 -2.566; H 2.111 -0.238 -3.077; H 3.057 -1.065 -1.837; H 0.685 1.991 -2.328; H 0.048 3.091 0.044; H 1.527 1.863 1.939"}}, {"species": "MeCp", "name": "methylcyclopentadienyl radical", "formula": "C6H7", "smiles": "CC1=CC=C[CH]1", "spin": "doublet", "⟨S²⟩_in_ωB97M-V": 0.765}], "run_times": ["search over shapes, conformers and spins, with the learned potential OrbMol-v2, 3 runs (13 to 40 atoms): 31 to 344 s each on 4 vCPUs (AMD EPYC).", "PBE0-D3(BJ) relaxations and vibrations, in the DFT code, 2 runs (27 to 40 atoms): 1,259 to 1,545 s each on 16 vCPUs (AMD EPYC, Intel Xeon).", "single points in four functionals, with PBE0's charges and bond orders, in the DFT code, 2 runs (27 to 40 atoms): 351 to 500 s each on 16 vCPUs (AMD EPYC).", "PBE0-D3(BJ) relaxations and vibrations, in the DFT code (13 atoms): 57 s on 4 vCPUs (AMD EPYC).", "single points in four functionals, with PBE0's charges and bond orders, in the DFT code (13 atoms): 67 s on 4 vCPUs (AMD EPYC).", "CCSD(T) in a triple-zeta basis, and MP2 in a quadruple-zeta one, in the DFT code, 2 runs (27 to 40 atoms): 213 to 363 s each on one H200.", "CCSD(T) in a triple-zeta basis, and MP2 in a quadruple-zeta one, in the DFT code (13 atoms): 118 s on 16 vCPUs (AMD EPYC).", "PBE0-D3(BJ) single points of the two unrelaxed fragments, in the DFT code (27 atoms): 32 s on 16 vCPUs (AMD EPYC)."]}